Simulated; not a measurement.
{"property": "energy of a planar fault", "host": "AlN", "host_structure": "wurtzite", "fault": "I1 stacking fault on (0 0 0 1)", "condition": "10×10²⁰ free electrons per cm³", "series": ["The I1 stacking fault on (0 0 0 1) in wurtzite AlN, by free carriers"], "definition": "The energy is the excess over the perfect crystal, for each unit of the fault's area. A negative energy means that the faulted crystal lies below the perfect one. The carriers have a uniform background of opposite charge in place of dopants, in the neutral crystal's lattice. The smearing weakens their binding, and a deep level can draw only on the carriers of this short cell.", "method": "r²SCAN, with plane waves and PAW, in a periodic cell of 38 atoms with no vacuum, and one fault in its 47 Å. The stacking defines the structure, so none was searched for. The atoms and the cell relaxed along the normal, keeping the threefold symmetry. The plane waves faded out smoothly about a cutoff of 510 eV, with Gaussian smearing of 0.1 eV, and energies are taken to zero width. It was relaxed on 16×16×1 (generalised) k-points, and its energy is on 33×33×3 (generalised). The DFT code's search for lower electronic states ran on each final structure, and included magnetic ones. HSE06, PBEsol and LDA repeated it as single points on r²SCAN's structures, at 480, 480 and 480 eV. The structures were scaled by 1.002 for PBEsol and 0.994 for LDA, which brings the pure host to that functional's own volume. HSE06 took the coarser mesh, and its energies add r²SCAN's change from that to the finer one. There is no spin–orbit coupling, and no vibration or temperature. Neighbours are listed out to 2.30 Å, or to 1.22 times the nearest one's distance if that is more.", "known_errors": "Against measured intrinsic, I2 and single Shockley faults in 20 semiconductors, the median error was 10% (6 mJ/m²) in r²SCAN, 11% in HSE06, 18% in PBEsol and 29% in LDA. r²SCAN missed by a factor of 1.7 to 4.6 in ZnO, where it was low, and in GaN, InN, BeO, ZnS and ZnSe, where it was high. Other stackings' energies weren't checked. Cells half as long again moved 14 faults' energies by 1.2 mJ/m² (0.5%) on average, and at most by 9 (2.5%). The effect of strain or of carriers hasn't been checked against measurements.", "fault_energy_mJ_per_m2": {"r2SCAN": -7.5, "HSE06": -13.8, "PBEsol": -12.2, "LDA": -34.5}, "agreement": "The methods agree on the sign. They span 27, or 159% of their mean size.", "at_the_fault_r2SCAN": {"energy_for_each_cell_of_the_plane_meV": -3.9, "area_of_that_cell_ang2": 8.36, "on_the_coarser_mesh_mJ_per_m2": -10.1, "expansion_along_the_normal_ang": -0.001, "layers_by_cubic_or_hexagonal_stacking": "hhhhhhhhhchhhhhhhhh", "nearest_inequivalent_atoms": [{"element": "N", "height_ang": -4.06, "stacking": "hexagonal", "neighbours_ang": "1 Al at 1.885, 3 Al at 1.896", "bader_charge_e": -2.51}, {"element": "Al", "height_ang": -3.45, "stacking": "hexagonal", "neighbours_ang": "1 N at 1.883, 3 N at 1.896", "bader_charge_e": 2.5}, {"element": "N", "height_ang": -1.57, "stacking": "hexagonal", "neighbours_ang": "1 Al at 1.883, 3 Al at 1.896", "bader_charge_e": -2.52}, {"element": "Al", "height_ang": -0.95, "stacking": "cubic", "neighbours_ang": "3 N at 1.896, 1 N at 1.904", "bader_charge_e": 2.49}, {"element": "N", "height_ang": 0.95, "stacking": "cubic", "neighbours_ang": "3 Al at 1.887, 1 Al at 1.904", "bader_charge_e": -2.55}, {"element": "Al", "height_ang": 1.54, "stacking": "hexagonal", "neighbours_ang": "3 N at 1.887, 1 N at 1.911", "bader_charge_e": 2.48}, {"element": "N", "height_ang": 3.45, "stacking": "hexagonal", "neighbours_ang": "3 Al at 1.882, 1 Al at 1.911", "bader_charge_e": -2.52}, {"element": "Al", "height_ang": 4.02, "stacking": "hexagonal", "neighbours_ang": "3 N at 1.882, 1 N at 1.909", "bader_charge_e": 2.5}]}, "perfect_crystal_r2SCAN": {"space_group": "P6_3mc (186)", "unstrained_cell_to_which_the_indices_refer": {"a_ang": 3.107, "b_ang": 3.107, "c_ang": 4.979, "alpha": 90.0, "beta": 90.0, "gamma": 120.0}, "bulk_modulus_at_fixed_shape_and_sites_GPa": 211, "unstrained_gap_eV": 4.91, "atoms": [{"element": "N", "neighbours_ang": "3 Al at 1.888, 1 Al at 1.899", "bader_charge_e": -2.52}, {"element": "Al", "neighbours_ang": "3 N at 1.888, 1 N at 1.899", "bader_charge_e": 2.5}]}, "structure_r2SCAN": {"space_group": "R3m (160)", "cell_ang": [[3.107, 0.0, 0.0], [1.554, 2.691, 0.0], [-1.554, 0.897, 47.299]], "atoms_ang": ["Al 0.000 0.000 -0.005", "N 1.554 2.691 1.895", "Al 1.554 0.897 2.484", "N 1.554 0.897 4.384", "Al 1.554 2.691 4.973", "N 1.554 2.691 6.872", "Al 1.554 0.897 7.462", "N 1.554 0.897 9.360", "Al 1.554 2.691 9.952", "N 1.554 2.691 11.848", "Al 1.554 0.897 12.443", "N 1.554 0.897 14.336", "Al 1.554 2.691 14.936", "N 1.554 2.691 16.825", "Al 1.554 0.897 17.430", "N 1.554 0.897 19.315", "Al 1.554 2.691 19.929", "N 1.554 2.691 21.811", "Al 1.554 0.897 22.424", "N 1.554 0.897 24.328", "Al 0.000 1.794 24.914", "N 0.000 1.794 26.825", "Al 1.554 0.897 27.394", "N 1.554 0.897 29.303", "Al 0.000 1.794 29.877", "N 0.000 1.794 31.783", "Al 1.554 0.897 32.362", "N 1.554 0.897 34.266", "Al 0.000 1.794 34.849", "N 0.000 1.794 36.750", "Al 1.554 0.897 37.337", "N 1.554 0.897 39.237", "Al 0.000 1.794 39.826", "N 0.000 1.794 41.725", "Al 1.554 0.897 42.315", "N 1.554 0.897 44.215", "Al 0.000 1.794 44.805", "N 0.000 1.794 46.704"]}, "notes_on_the_results": {"doubts": ["In HSE06 the DFT code warned of excitonic_instability. That is a numerical caution on a cell with little or no gap, and not a finding."]}, "run_times": ["r²SCAN relaxation of the perfect crystal, in the DFT code (4 atoms): 10 s on 8 vCPUs (AMD EPYC).", "r²SCAN relaxation of a fault, with single points of it and of the perfect crystal, in the DFT code (38 atoms): 615 s on 16 vCPUs (Intel Xeon).", "HSE06 single points on r²SCAN's structures, in the DFT code (38 atoms): 1,025 s on 16 vCPUs (AMD EPYC).", "PBEsol search for the perfect crystal's volume, in the DFT code (4 atoms): 4 s on 8 vCPUs (AMD EPYC).", "PBEsol single points on r²SCAN's structures, in the DFT code (38 atoms): 390 s on 16 vCPUs (Intel Xeon 6975P-C).", "LDA search for the perfect crystal's volume, in the DFT code (4 atoms): 4 s on 8 vCPUs (AMD EPYC).", "LDA single points on r²SCAN's structures, in the DFT code (38 atoms): 568 s on 32 vCPUs (Intel Xeon)."]}